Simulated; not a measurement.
{"formula": "SrYMg2", "space_group": "P4/mmm", "property": "magnetic ground state among collinear orders", "method": {"name": "r²SCAN", "program": "dft", "known_error": "On metals with no moment on V to Ni or in an f shell in our tests, it told rightly whether a magnet has a net moment or is an antiferromagnet in 4 of 7, gave moments to 7 of 18 that have no magnetic order, and made weak magnets' moments several times too large. Its competing phases and elements may have used any of our builds. Put on one zero, their energies agreed within 0.13 meV per atom in nine of ten, but about one magnetic run in fifty ended in another state."}, "notes": ["The moments are spins alone, and a site's is that within a sphere whose radius is about 0.4 of its atom's shortest bond."], "caution": "Some of these results are doubtful; see the notes after them.", "structure": {"cell": {"a": 3.982, "c": 8.055}, "sites": [["Sr", "1a", 0, 0, 0], ["Y", "1b", 0, 0, 0.5], ["Mg", "2h", 0.5, 0.5, 0.2844]], "relaxed_in": "r²SCAN", "starting_structure": "a calculated one from the Alexandria database"}, "values": {"magnetic_order": "ferromagnetic", "kind_of_order_is_decided_in_this_method": false, "net_moment_μB_per_formula_unit": 0.28, "magnetisation_T": 0.026, "site_moments_μB": {"Y": 0.14}, "spin_polarisation_at_fermi_level_percent": -12, "list_of_orders": [{"order": "parallel spins", "energy_meV_per_magnetic_atom": 0}, {"order": "no moments", "energy_meV_per_magnetic_atom": 16.9}]}, "ground_state": {"method": "r²SCAN", "program": "dft", "energy_above_hull_meV_per_atom": 35}, "notes_on_the_results": {"notes": ["By their coarse meshes of k-points, the list's energies can be several meV off.", "The polarisation is averaged over about 0.1 eV, and is negative since it favours the minority spin.", "The magnetic order is undecided, since a rougher run with opposed spins, which are slight within the atomic spheres, ended near or below parallel spins and wasn't followed up. The values are for the lowest of the other states. DFT often gives a metal weak moments that the real one lacks, so this one's may not be real.", "No state is clearly lower than this one, of those found from six collinear starts. The list's distances and energies, per Y, are from rougher runs with fewer k-points, on the structure relaxed from parallel spins. With the two compared states relaxed and with the full k-points, the best other state lies 14.5 meV per Y higher. One rougher run, whose opposed spins are slight within the atomic spheres, ended 0.4 meV per Y above parallel spins, and isn't counted among the other states. So parallel spins may lead by less or not at all."]}}